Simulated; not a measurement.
{"formula": "LiFePO4", "space_group": "Pnma", "property": "relaxed structure and ground state", "method": {"name": "r²SCAN+D3", "program": "dft", "in_general": "The crystal is relaxed with density functional theory in a plane-wave PAW code, using r²SCAN+D3, with spin. That is r²SCAN, a meta-GGA functional, with the D3(BJ) correction for dispersion forces. DFT starts from a learned potential's guess (PET-MAD or PET-OMat) where that lies near the starting structure, and from the starting structure too where the guess goes far. A few collinear magnetic orders are tried wherever a moment survives, and the relaxation keeps the starting symmetry unless such an order lowers it. All this is at 0 K, for perfectly ordered crystals, without zero-point energy, spin–orbit coupling or a Hubbard U. D3 adds an attraction between pairs of atoms, whose strength goes by their elements and their numbers of neighbours. It is used with Becke–Johnson damping and without its three-body term. D4 has one, but its pair terms differ too, since they depend on charges and have other fitted numbers. In the binding between layers, chains or molecules, that difference outweighed the triples in about half of 38 crystals that we compared. For some elements the pairs' strength can change abruptly with the number of neighbours, which put steps of up to 75 meV per atom in the energies of their measured crystals as we scaled the cells. Such steps turned up with Cr, Mn, Fe, Co, Ni, Ge, Mo, Tc, Ru, Pd, In, Sn, W, Re, Tl and Pb, though seldom with some of them."}, "notes": ["The dispersion term of r²SCAN+D3 can change abruptly with an atom's number of neighbours. As we scaled measured crystals' cells, this put steps of up to 43 meV per atom in the energies of some with Fe. We didn't check this crystal or its elements' references for such a step. One could make its cell and energy wrong."], "caution": "Some of these results are doubtful; see the notes after them.", "values": {"volume_Å3_per_atom": 10.35, "density_g_per_cm3": 3.62, "formation_energy_eV_per_atom": -2.257, "band_gap_eV": 1.37, "least_direct_gap_eV": 1.37, "magnetic_order": "antiferromagnetic", "net_spin_moment_μB_per_formula_unit": 0.0, "largest_atomic_spin_moment_μB": 3.39}, "structure": {"cell": {"a": 10.378, "b": 5.983, "c": 4.665}, "sites": [["Li", "4a", 0, 0, 0], ["Fe", "4c", 0.2165, 0.25, 0.4696], ["P", "4c", 0.4067, 0.25, 0.9188], ["O", "4c", 0.0432, 0.25, 0.7106], ["O", "4c", 0.4063, 0.25, 0.245], ["O", "8d", 0.1645, 0.5452, 0.2862]], "relaxed_in": "r²SCAN+D3", "starting_structure": "a measured one from the Crystallography Open Database", "before_relaxation": {"space_group": "Pnma", "cell": {"a": 10.336, "b": 6.006, "c": 4.693}, "sites": [["Li", "4a", 0, 0, 0], ["Fe", "4c", 0.2178, 0.25, 0.4749], ["P", "4c", 0.4051, 0.25, 0.9184], ["O", "4c", 0.0426, 0.25, 0.7055], ["O", "4c", 0.4029, 0.25, 0.2431], ["O", "8d", 0.1657, 0.5468, 0.285]]}}, "measured": ["Measured at 293 K: a = 10.336 Å, b = 6.006 Å and c = 4.693 Å (Janssen et al., Chemistry of Materials, 2013; COD 4001845). The relaxed volume is 0.6% smaller. In the measured cell, the relaxed fractional coordinates put every atom within 0.04 Å of its measured place."], "notes_on_the_results": {"notes": ["Relaxed LiFePO₄: space group Pnma, 28 atoms in the primitive cell, 10.35 Å³ per atom, 3.62 g/cm³", "Neighbours: Li has 6 O (2 at 2.06, 2 at 2.14 and 2 at 2.18 Å) [LiO₆ octahedron, angles 71 to 109°]. Fe has 6 O at 2.04 to 2.28 Å [FeO₆ octahedron, uneven bonds, angles 65 to 120°]. P has 4 O (1 at 1.52, 1 at 1.54 and 2 at 1.56 Å). O1 has 1 P at 1.54 Å, 2 Li at 2.06 Å and 1 Fe at 2.12 Å. O2 has 1 P at 1.52 Å, 2 Li at 2.14 Å and 1 Fe at 2.23 Å. O3 has 1 P at 1.56 Å, 2 Fe at 2.04 and 2.28 Å and 1 Li at 2.18 Å. The shortest Li–Li distance is 2.99 Å, Li–Fe 3.30 Å and Fe–Fe 3.86 Å.", "Formation energy: −2.257 eV per atom, from bcc Li (space group Im-3m), ferromagnetic bcc Fe (space group Im-3m), black P (space group Cmce; measured enthalpies usually start from red P or else from white P, which lies higher) and O₂ molecules.", "D3's coefficients for Fe aren't steady in this crystal. As its lengths go from 85% to 102%, their change moves D3's energy by 22 meV per atom, by the program s-dftd3. In our tests of HSE06+D3, crystals in which it moved by over 8 meV per atom typically came out 2% larger in volume than in r²SCAN+rVV10, and others 3% smaller. So this cell and its energy may be false.", "Magnetism: antiferromagnetic, with no net moment. Spins are opposed in all of the Fe–Fe pairs at 3.86 Å and in none at 4.67 Å. The spins form alternating (010) layers, 3.0 Å apart. The moments within atomic spheres, whose radii are about 0.4 of each atom's shortest bond and so grow with it, are Fe ±3.39 μB.", "This is the lowest state found from 14 collinear starts. On the structure relaxed from parallel spins, rougher runs with fewer k-points give the states these energies in meV per Fe, by the share of Fe–Fe pairs that are opposed: this order (all at 3.86 Å, all at 5.41 Å and none at 5.58 Å), −18.6; all at 3.86 Å, none at 5.41 Å and all at 5.58 Å, −14.2; half at 3.86 Å, half at 5.41 Å and none at 5.58 Å, −12.8; half at 3.86 Å, half at 5.41 Å and half at 5.58 Å, −12.7; parallel, 0. With the full k-points, and relaxed only where that promised a gain, this state lies 18.5 meV per Fe below parallel spins. Relaxing this order promised next to no gain, so its structure is the one to which the parallel start relaxed. The list leaves out further states, from −12.5 up.", "Band gap (r²SCAN+D3): 1.37 eV, direct, at the zone-boundary point k = (0, 0.5, 0.5). The conduction bands are as low at Γ, to within 0.01 eV. Here k is in the reciprocal axes of the conventional cell."], "on_the_method": {"caveats": ["D3's coefficients for Fe aren't steady in this crystal. As its lengths go from 85% to 102%, their change moves D3's energy by 22 meV per atom, by the program s-dftd3. In our tests of HSE06+D3, crystals in which it moved by over 8 meV per atom typically came out 2% larger in volume than in r²SCAN+rVV10, and others 3% smaller. So this cell and its energy may be false.", "D3's coefficients change steeply with this crystal's size, which may have given it a false cell, energy, modulus or magnetic order."]}}, "run_times": {"this_calculation": ["The learned potential PET-OMat, first guess at the structure, which DFT may not use (28 atoms): 9 s on 4 vCPUs (Intel Xeon).", "r²SCAN+D3 single point, 11 runs (28 atoms): from 8 s (24 k-points, light settings) to 55 s (36 k-points, spin-polarised) on 4 vCPUs, summing to 4.8 min.", "r²SCAN+D3 single point, 10 runs (spin-polarised): from 12 s (56 atoms, 15 k-points, light settings) to 84 s (28 atoms, 140 k-points) on 16 vCPUs, summing to 5.5 min.", "r²SCAN+D3 relaxation (28 atoms, 36 k-points, spin-polarised, 23 steps): 6.1 min on 16 vCPUs (AMD EPYC).", "r²SCAN+D3 single point with band energies, 3 runs (28 atoms, 140 k-points, spin-polarised): from 37 s (bands at 7 k-points) to 73 s (bands at 73 k-points) on 16 vCPUs (AMD EPYC), summing to 2.6 min.", "s-dftd3, D3 dispersion energies at several volumes (28 atoms): 1 s on 4 vCPUs (AMD EPYC).", "Together these used 4.1 vCPU-hours."]}}